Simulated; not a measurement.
{"property": "capture of carriers at a defect's level", "host": "crystalline InGaZnO₄, with Ga and Zn ordered in rows", "formula": "InGaZnO4", "space_group": "P2/m", "defect": "Sn on a site of In next to a vacancy of Ga", "symbol": "Sn_In–v_Ga", "level": "(0/-1)", "lies_on": "site 2 of In's 2 kinds (6 O at a mean 2.19 Å in the crystal)", "series": ["Capture at the levels of Sn_In–v_Ga in crystalline InGaZnO₄, with Ga and Zn ordered in rows", "Capture at the (0/-1) level of Sn_In in crystalline InGaZnO₄, with Ga and Zn ordered in rows, alone and with a neighbouring defect", "Capture at the (0/-1) level of v_Ga in crystalline InGaZnO₄, with Ga and Zn ordered in rows, alone and with a neighbouring defect"], "method": "Every value is calculated by DFT, and not measured, in our plane-wave PAW DFT code. Each is under its method's name: the screened hybrid HSE06; DD-r²SCAN, which is r²SCAN with a share of 1/ε∞ = 0.247 of unscreened exact exchange; the middle-range hybrid HISS; or plain r²SCAN, whose gap is too narrow. The cell has 168 sites, on r²SCAN's lattice, with one mean-value k-point and smooth cutoffs centred on 510 eV (HSE06 and HISS) and 540 eV (DD-r²SCAN and r²SCAN). Each charge's start came from a search of many sites, shapes and spins in r²SCAN and HSE06, on an earlier build. HSE06 relaxed those starts. To find two states that a downhill path joins, one charge's structure is then given the other charge and relaxed. Each method relaxed both states at those spins, and followed each along the line through the minima, with closed shells kept unpolarised. Lower electronic states were searched for at both minima's structures, and not at the other points. The points take a looser SCF tolerance than the default, which moved a test's energy by under 0.2 meV. Where the carrier leaves its orbital on the defect, the difference of the two curves is extended as a straight line. Levels have Kumagai and Oba's correction (Phys. Rev. B 89, 195205), and count from that method's own band edges. The ions beyond the cell are added, as a second vibration that a point charge displaces, to the relaxation energies, Huang–Rhys factors, light, barriers and cross-sections. Cross-sections follow Alkauskas, Yan and Van de Walle (Phys. Rev. B 90, 075202), on each method's anharmonic curves. All take HSE06's electron–phonon coupling with the bands within 26 meV of the edge, uncorrected for the cell's charge, and a point charge's Sommerfeld factor at HSE06's harmonic mean mass. That analysis is by our own code. There is no spin–orbit coupling, dispersion term, vibrational entropy or narrowing of the gap by vibrations.", "lab_check": {"result": "This kind missed most of the marks that were set before it was compared with measurements. Only its levels passed. The figures are HSE06's, mostly for Si, Ge and GaN, and no gate oxide or silicon nitride was checked.", "levels": "Passed in HSE06 and DD-r²SCAN, and missed in the other two. 55 of 57 were found, and missed by 0.13 eV on average (10% of the gap), and by up to 0.67. DD-r²SCAN's missed by 0.13, HISS's by 0.18 and r²SCAN's by 0.28. Differences within a host missed by 0.14 eV, which is 90% of their mean size, though those over 0.2 eV had the right sign in 93% of pairs. The only three in oxides (Ga₂O₃ and ZnO) were all about 0.4 eV too shallow (34 to 71% of their depth). HSE06's gaps of GaN and AlN are 8% too narrow, and the other hybrids' 5 to 16% too wide. Oxides' gaps may be further off.", "relaxation_energies": "Missed. 20 were too large by 0.17 eV on average (53% of the measured mean), as an offset and not a factor, and the other hybrids' were larger still. In GaN about 0.07 eV of that comes from how the measured ones are defined. Changes within a host were good to 28%, and those over 0.1 eV had the right sign in 96% of pairs. Ten phonon energies were 37% too low, largely as they leave out the ions beyond the cell.", "light": "Missed. All 16 energies were too low, by 0.45 eV on average (17%; DD-r²SCAN's missed by 12% and HISS's by 11%) and by up to 1.3 in ZnO, though changes over 0.2 eV within a host all had the right sign. Ten widths in GaN were within 11% on average, but their order was unreliable.", "cross_sections": "Missed badly. 30 of 44 got a value. The 16 that release under three times their relaxation energy were off by a median factor of 10, and by up to 10⁵. The other 14 were off by a median factor of about 6,000, and by up to 10¹⁰ or more, nearly all too low, as were all 7 at attractive centres.", "barriers": "Missed. The cross-sections' own had a value for only 11, which missed by 0.02 eV on average, or as much as their size. Of the 16 classical barriers on the curves, 8 were under 0.1 eV, and the rest were 0.12 to 2.3 eV. So a high barrier or a small cross-section here doesn't show that the real capture is slow."}, "known_error": "A random sample, of 69 levels of 25 defects, was repeated in HSE06 in a cell about twice as large, at one k-point. In gaps over 2 eV the levels moved by 0.3% of the gap on average, the relaxation energies by 1.5% of their mean and the barriers by 5% of theirs. In narrower gaps those were 1.3%, 7% and 27%, the last mostly in a few cases. Cross-sections typically moved under twofold, but at worst by over 10⁵ (in Ge). By the later, fuller set of those repeats, about one in nine distances between the minima, and one in seven Huang–Rhys factors, moved by 10% or more. Searching 26 crossings in all coordinates changed their barriers by about 20% of their mean, and lowered 5 by over 0.1 eV. In a small cell, VASP's HSE06 repeated 172 sums of the two relaxation energies to 0.3% of their mean in the wider gaps, and to 0.5% in the narrower. In one more it ended in another electronic state, and was 55% higher. A barrier that rests on an extended curve is rough. Searching 61 defects again, with three times the random moves, found a lower state at 7 of their 183 stable charges (4%).", "definitions": "Q is the mass-weighted distance along the straight line from the higher charge's minimum (x = 0) to the lower's (x = 1). A charge's relaxation energy is its energy at the other's structure above its own minimum. Its phonon energy is from the cell's curvature along Q about that minimum, and its Huang–Rhys factor counts the phonons in its relaxation. A barrier on the curves is the least classical energy at which the two states meet, with the carrier at its band's edge. Tunnelling or a crossing off the line can make a real activation energy far lower, and a repulsive centre's field adds to it. Marcus's is (released − λ)²/4λ, for the mean relaxation energy λ, where the two are within twofold. A capture is inverted if it releases more than the final charge's relaxation energy. Light's energies are vertical ones, between the level and that band's edge. They're given where they lie in the gap and both charges keep the carrier on the defect, and don't show that it glows. A width is at half height, for a Gaussian. It takes one vibration along the line for all those in the cell, and so is narrower than they would give wherever soft and stiff ones both take part. A cross-section is for direct capture by many phonons alone, into one final structure, and is the coefficient over √(3kT/m), with the density-of-states mass. It leaves out capture through excited or hydrogen-like states, other vibrations, Auger capture and light, so a real one can be far larger. The carrier is taken to be in its band, though many oxides trap holes by themselves. A host's atom between the sites, with an empty site beside it, has sometimes just swung aside by about 1 Å, with its bonds whole. A small v is a vacancy.", "notes_with_values_in_HSE06_unless_they_name_another_method": ["Some of these results are doubtful; see the notes after them."], "band_gap_eV": {"HSE06": 3.02, "DD-r²SCAN": 4.08, "HISS": 4.04, "r²SCAN": 1.79}, "level_above_valence_band_eV": {"HSE06": 1.04, "DD-r²SCAN": 1.7, "HISS": 1.6, "r²SCAN": 0.38}, "distance_between_the_minima_u½Å": {"HSE06": 3.29, "DD-r²SCAN": 3.63, "HISS": 3.75, "r²SCAN": 1.03}, "longest_move_of_an_atom_Å": {"HSE06": 0.19, "DD-r²SCAN": 0.21, "HISS": 0.23, "r²SCAN": 0.06}, "part_of_each_relaxation_energy_from_ions_beyond_the_cell_eV": 0.26, "states": [{"charge": 0, "net_spin_μB": 2, "structure_in_HSE06": "One Sn lies on a 6-fold site of In, with 6 O at 2.01 to 2.14 Å. A 5-fold site of Ga is empty, 3.63 Å from the Sn.", "relaxation_energy_eV": {"HSE06": 0.75, "DD-r²SCAN": 1.03, "HISS": 1.17, "r²SCAN": 0.36}, "phonon_energy_meV": {"HSE06": 22, "DD-r²SCAN": 23, "HISS": 24, "r²SCAN": 28}, "Huang_Rhys_factor": {"HSE06": 26.0, "DD-r²SCAN": 37.0, "HISS": 42.0, "r²SCAN": 7.2}}, {"charge": -1, "net_spin_μB": 1, "structure_in_HSE06": "One Sn lies on a 6-fold site of In, with 6 O at 2.01 to 2.14 Å. A 5-fold site of Ga is empty, 3.60 Å from the Sn.", "relaxation_energy_eV": {"HSE06": 1.14, "DD-r²SCAN": 1.32, "HISS": 1.42, "r²SCAN": 0.38}, "phonon_energy_meV": {"HSE06": 28, "DD-r²SCAN": 29, "HISS": 29, "r²SCAN": 30}, "Huang_Rhys_factor": {"HSE06": 35.0, "DD-r²SCAN": 41.0, "HISS": 43.0, "r²SCAN": 7.6}}], "electron_capture": {"reaction": "Sn_In–v_Ga(0) + e⁻ → Sn_In–v_Ga(-1)", "centre": "neutral", "energy_released_eV": {"HSE06": 1.98, "DD-r²SCAN": 2.39, "HISS": 2.45, "r²SCAN": 1.41}, "barrier_rests_on_an_extended_curve_in": "HSE06 and DD-r²SCAN", "Marcus's_barrier_eV": {"HSE06": 0.28, "DD-r²SCAN": 0.31, "HISS": 0.26, "r²SCAN": 0.75}, "emitted_light_eV": {"HSE06": 0.84, "DD-r²SCAN": 1.06, "HISS": 1.03, "r²SCAN": 1.04}, "its_width_at_0_K_eV": {"HSE06": 0.46, "DD-r²SCAN": 0.5, "HISS": 0.51, "r²SCAN": 0.35}, "absorbed_light_that_frees_the_carrier_eV": {"HSE06": 2.73, "DD-r²SCAN": 3.42, "HISS": 3.62, "r²SCAN": 1.77}, "direct_multiphonon_cross_section_at_300_K_cm²": {"HSE06": 6.7e-19, "DD-r²SCAN": 1.8e-19, "HISS": 2.4e-19, "r²SCAN": 2.3e-22}, "its_range_among_the_hybrids_in_decades": 0.6, "in_HSE06": {"coupling_eV_per_u½Å": 0.0066, "coupling_taken_at": "Sn_In–v_Ga(0)", "Sommerfeld_factor_at_300_K": 1.0, "coefficient_at_300_K_cm³_per_s": 1.6e-11, "cross_section_cm²": {"150 K": 1.4e-19, "450 K": 1.8e-18}, "its_activation_energy_near_300_K_eV": 0.07}}, "hole_capture": {"reaction": "Sn_In–v_Ga(-1) + h⁺ → Sn_In–v_Ga(0)", "centre": "attractive", "energy_released_eV": {"HSE06": 1.04, "DD-r²SCAN": 1.7, "HISS": 1.6, "r²SCAN": 0.38}, "barrier_rests_on_an_extended_curve_in": "HSE06, DD-r²SCAN, HISS and r²SCAN", "barrier_on_the_curves_eV": {"HSE06": 0.01, "DD-r²SCAN": "0.1 to 0.2, by where the extension begins", "HISS": 0.06, "r²SCAN": 0.0}, "Marcus's_barrier_eV": {"HSE06": 0.0, "DD-r²SCAN": 0.06, "HISS": 0.02, "r²SCAN": 0.0}, "emitted_light_eV": {"HSE06": 0.29, "DD-r²SCAN": 0.67, "HISS": 0.43}, "absorbed_light_that_frees_the_carrier_eV": {"HSE06": 2.18, "DD-r²SCAN": 3.02, "HISS": 3.01, "r²SCAN": 0.75}, "doubts_on_the_cross_section": "A value over 2.1e-14 cm² passes what s-wave scattering allows at 300 K, so it only shows that the capture is very fast.", "direct_multiphonon_cross_section_at_300_K_cm²": {"HSE06": 7.4e-14, "HISS": 2.5e-14, "r²SCAN": 1.5e-14}, "its_range_among_the_hybrids_in_decades": 0.5, "in_HSE06": {"coupling_eV_per_u½Å": 0.011, "coupling_taken_at": "Sn_In–v_Ga(0)", "Sommerfeld_factor_at_300_K": 18.0, "coefficient_at_300_K_cm³_per_s": 6.1e-07, "cross_section_cm²": {"150 K": 1.4e-13, "450 K": 5e-14}, "its_activation_energy_near_300_K_eV": -0.02}}, "agreement_between_methods": {"the_level_lies": {"in the gap's lower half": "HSE06, DD-r²SCAN, HISS and r²SCAN"}, "the_lower_barrier_on_the_curves_is": {"the hole's": "HSE06, HISS and r²SCAN"}, "the_electron's_capture_is": {"inverted": "HSE06, DD-r²SCAN, HISS and r²SCAN"}, "the_hole's_capture_is": {"inverted": "HSE06, DD-r²SCAN, HISS and r²SCAN"}, "range_of_λ_among_the_hybrids_as_percent_of_its_mean": 30}, "atoms_in_HSE06": {"orbital_that_takes_the_carrier": "By Löwdin's projections at x = 0.5 and one k-point, which can make like atoms differ, it has 63% on O3 (mostly p), 9% on O11 (mostly p) and 5% on Zn1 (mostly d), and 3% on the half of the atoms that is furthest from the defect.", "bonds_and_near_distances_that_change_most_Å_from_0_to_-1": ["Zn1–O3 2.292 → 2.009", "O10–In1 2.858 → 2.584", "O3–O1 3.097 → 3.244", "O10–O1 4.662 → 4.807", "Zn1–O14 1.984 → 2.102", "Zn2–O3 1.988 → 1.884", "Ga1–O3 1.879 → 1.789", "Zn2–O12 2.329 → 2.417", "O10–O3 3.051 → 3.132"], "shortest_distances_between_a_vacancy's_neighbours_Å": ["O–O 2.93 → 2.99 (2.61 in the perfect crystal)", "O–O 3.05 → 3.13 (2.72 in the perfect crystal)", "O–O 3.08 → 3.16 (2.72 in the perfect crystal)", "O–O 3.10 → 3.24 (2.85 in the perfect crystal)", "O–O 3.28 → 3.29 (2.91 in the perfect crystal)", "O–O 3.33 → 3.33 (2.85 in the perfect crystal)"], "columns": "atom | place at x = 0, in Å from the defect's middle | move to x = 1, in Å | moments at x = 0 and 1, in μB | Bader charges likewise", "nearest_atoms": ["Sn1 | 0.00 0.94 -1.55 | 0.00 0.00 0.04 | 0.00 0.00 | 2.55 2.54", "O1 | -0.01 -0.82 -0.58 | 0.00 -0.02 -0.01 | 0.03 0.01 | -1.26 -1.27", "O2 | -1.60 0.10 -2.57 | 0.00 0.00 0.01 | 0.00 0.00 | -1.32 -1.32", "O3 | -0.07 1.12 1.84 | 0.03 0.06 0.10 | 0.77 0.00 | -0.80 -1.30", "O4 | 1.55 1.86 -0.50 | 0.02 0.01 -0.03 | 0.01 0.00 | -1.31 -1.31", "O5 | -1.78 -1.97 1.94 | 0.01 0.01 0.02 | 0.83 0.83 | -0.76 -0.76", "O6 | 0.01 2.76 -2.61 | 0.00 0.00 0.00 | 0.00 0.00 | -1.33 -1.34", "O7 | 1.61 0.10 -2.65 | 0.00 0.00 0.00 | 0.00 0.00 | -1.34 -1.35", "O8 | -1.55 1.87 -0.42 | 0.00 0.01 -0.01 | 0.01 0.00 | -1.34 -1.34", "O9 | 1.83 -2.05 1.91 | 0.00 0.00 0.01 | 0.00 0.00 | -1.31 -1.31", "O10 | -0.06 -0.95 4.08 | -0.01 -0.03 0.13 | 0.01 0.00 | -1.31 -1.32", "Zn1 | 0.04 0.95 4.12 | -0.03 0.01 -0.18 | 0.03 0.00 | 1.37 1.37", "Zn2 | 1.71 1.93 1.50 | -0.06 -0.04 0.00 | 0.01 0.00 | 1.37 1.35", "Ga1 | -1.72 1.97 1.52 | 0.09 -0.04 0.06 | 0.01 0.00 | 1.99 1.98", "O11 | -1.65 1.90 3.68 | -0.11 0.04 0.13 | 0.08 0.00 | -1.30 -1.35", "O12 | 1.75 1.96 3.83 | 0.07 0.03 0.08 | 0.02 0.00 | -1.33 -1.35", "O13 | 1.75 -1.87 6.04 | 0.04 -0.02 -0.01 | 0.00 0.00 | -1.29 -1.29", "O14 | 0.06 1.06 6.10 | 0.00 0.03 -0.07 | 0.01 0.00 | -1.30 -1.30", "In1 | 0.04 -0.93 6.94 | -0.01 0.01 -0.14 | 0.00 0.00 | 1.98 1.98"]}, "curves_in_HSE06": {"columns": "x | Q in u½Å | the cell's energy in eV above its own minimum, of Sn_In–v_Ga(0) | of Sn_In–v_Ga(-1). Brackets mark a point that the curve leaves out, as one charge's electrons are changing their state there or before it, and a dash one that wasn't obtained.", "points": ["-1.97 | -6.49 | 2.607 | –", "-1.46 | -4.79 | 1.405 | –", "-0.96 | -3.16 | 0.604 | –", "-0.48 | -1.56 | 0.146 | (1.366)", "0.00 | 0.00 | 0.000 | 0.877", "0.25 | 0.82 | 0.039 | 0.517", "0.50 | 1.64 | 0.152 | 0.239", "0.75 | 2.47 | 0.327 | 0.062", "1.00 | 3.29 | (0.494) | 0.000", "1.38 | 4.54 | (0.731) | 0.160", "1.72 | 5.67 | – | 0.628", "2.05 | 6.75 | – | 1.434", "2.37 | 7.79 | – | 2.645"]}, "host_crystal": {"primitive_cell_Å": ["6.6346 0.0248 0.0275", "-1.6479 2.8543 0.0000", "1.6985 0.9806 8.6074"], "supercell_matrix": [[-2, -3, 1], [0, 3, -1], [-1, -3, -1]], "nearest_image_Å": 13.2, "means_over_directions_in_r²SCAN": {"optical_permittivity": 4.05, "static_permittivity": 11.9, "mean_longitudinal_optical_phonon_meV": 70}, "masses_of_one_band_and_valley_in_HSE06": {"electron": {"density_of_states": 0.25, "harmonic_mean": 0.25}, "hole": {"density_of_states": 2.1, "harmonic_mean": 1.7}}}, "notes_on_the_results": {"notes_with_values_in_HSE06_unless_they_name_another_method": ["This Sn_In–v_Ga(0) lies 0.03 eV above the lowest that was found at that charge, which lies on site 1 of In's 2 kinds (6 O at a mean 2.19 Å in the crystal). The level between the two charges' lowest states, which needs a change of site, is at 1.07 eV from the valence band's edge.", "Sn_In–v_Ga(0) is never the lowest charge (a negative U), by at least 0.23 eV: +1 and -1 are equal at 1.30 eV from the valence band's edge, though their lowest states and its own aren't all on one kind of site.", "In HSE06 and DD-r²SCAN the carrier changes its orbital on the defect between the minima. The curves keep to one orbital, so barriers beyond that change are less sure."]}, "run_times": ["HSE06 relaxation and search for lower electronic states in our DFT code, 3 runs (167 atoms): 35 to 66 s each on one H100.", "HSE06 in our DFT code: both charges' relaxations, the points of both curves, and the searches for lower electronic states (167 atoms): 307 s on one H100.", "HSE06 relaxation of the perfect supercell, and band edges in the primitive cell, in our DFT code (168 atoms): 20 s on one H200.", "HSE06 electron–phonon couplings with the band edges in our DFT code (167 atoms): 251 s on one H100.", "DD-r²SCAN in our DFT code: both charges' relaxations, the points of both curves, and the searches for lower electronic states (167 atoms): 506 s on one H100.", "DD-r²SCAN relaxation of the perfect supercell, and band edges in the primitive cell, in our DFT code (168 atoms): 27 s on one H200.", "HISS in our DFT code: both charges' relaxations, the points of both curves, and the searches for lower electronic states (167 atoms): 460 s on one H100.", "HISS relaxation of the perfect supercell, and band edges in the primitive cell, in our DFT code (168 atoms): 41 s on one H200.", "r²SCAN in our DFT code: both charges' relaxations, the points of both curves, and the searches for lower electronic states (167 atoms): 1,587 s on 32 vCPUs (Intel Xeon 6975P-C).", "r²SCAN relaxation of the perfect supercell, and band edges in the primitive cell, in our DFT code (168 atoms): 18 s on 32 vCPUs (AMD EPYC)."]}